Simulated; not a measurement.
{"formula": "NiCu5In2", "space_group": "P4/mmm", "property": "relaxed structure and formation energy", "method": {"name": "r²SCAN", "program": "dft", "known_error": "On alloys and other crystals with few anions or none in our tests, it missed measured formation enthalpies by 0.05 eV per atom and volumes by 1.5% on average. Its competing phases and elements may have used any of our builds. Put on one zero, their energies agreed within 0.13 meV per atom in nine of ten, but about one magnetic run in fifty ended in another state."}, "notes": ["The hull is built from a list of measured and predicted phases of these elements, in the same method. Most of those were relaxed by a learned potential and then loosely by DFT, which in a few left the potential's cell as it was.", "In our tests the cohesive energies of 22 transition metals missed by 0.4 eV per atom on average, and a compound carries its elements' errors in proportion.", "The states at the Fermi level are averaged over about 0.1 eV.", "A label such as Cu1 counts that element's sites, in the structure's order.", "The formation energy is relative to ferromagnetic fcc Ni, fcc Cu and tetragonal In.", "Our list of phases has no other structure of this formula, so none was compared."], "caution": "Some of these results are doubtful; see the notes after them.", "values": {"formation_energy_eV_per_atom": 0.004, "energy_above_hull_meV_per_atom": 82, "cohesive_energy_eV_per_atom": 3.61, "band_gap_eV": 0.0, "states_at_fermi_level_per_eV_per_atom": 0.36, "unenhanced_sommerfeld_coefficient_mJ_per_K2_per_mol_of_atoms": 0.84, "density_g_per_cm3": 9.26, "volume_Å3_per_atom": 13.59, "magnetic_order": "none", "dimensions_of_bonding": 3, "is_polar": false, "nearest_neighbours_Å": {"Cu–Cu": 2.67, "Cu–In": 2.67, "Ni–In": 2.67}, "neighbours": {"Ni": "4 In at 2.67 Å and 8 Cu at 2.67 Å [cuboctahedron]", "Cu1": "4 In at 2.67 Å and 8 Cu at 2.69 Å [cuboctahedron]", "Cu2": "6 Cu (4 at 2.67 and 2 at 2.69 Å), 2 Ni at 2.67 Å and 4 In (2 at 2.67 and 2 at 2.69 Å) [cuboctahedron]", "In1": "12 Cu (4 at 2.67 and 8 at 2.69 Å) [cuboctahedron]", "In2": "4 Ni at 2.67 Å and 8 Cu at 2.67 Å [cuboctahedron]"}, "shortest_distances_of_other_pairs_Å": {"Ni–Ni": 3.77, "In–In": 3.77}, "lowest_mixture_of_other_formulas": [{"formula": "Cu", "share_of_atoms": 0.479}, {"formula": "Ni2In3", "space_group": "P-3m1", "share_of_atoms": 0.312, "formation_energy_eV_per_atom": -0.223, "structure_is_from": "the Materials Project"}, {"formula": "Cu7In3", "space_group": "P-1", "share_of_atoms": 0.208, "formation_energy_eV_per_atom": -0.038, "structure_is_from": "the Materials Project"}], "energy_above_that_mixture_meV_per_atom": 82}, "structure": {"cell": {"a": 3.774, "c": 7.631}, "sites": [["Ni", "1a", 0, 0, 0], ["Cu", "1d", 0.5, 0.5, 0.5], ["Cu", "4i", 0, 0.5, 0.2484], ["In", "1b", 0, 0, 0.5], ["In", "1c", 0.5, 0.5, 0]], "relaxed_in": "r²SCAN", "before_relaxation": {"source": "a calculated one from the Open Quantum Materials Database", "space_group": "P4/mmm", "cell": {"a": 4.276, "c": 6.05}, "sites": [["Ni", "1a", 0, 0, 0], ["Cu", "1d", 0.5, 0.5, 0.5], ["Cu", "4i", 0, 0.5, 0.2496], ["In", "1b", 0, 0, 0.5], ["In", "1c", 0.5, 0.5, 0]]}}, "notes_on_the_results": {"notes": ["DFT reaches this structure both by itself and after a learned potential has taken the relaxation's first steps. No distortion of lower symmetry was looked for, except any that an order of spins or orbitals brings, so the crystal may be unstable against one.", "The crystal's relaxation moved far from the starting structure.", "No lower state came from starting with parallel or opposed spins."]}, "run_times": {"relaxation_and_ground_state": ["The learned potential PET-OMat, first guess at the structure, which DFT may not use (8 atoms): 15 s on 4 vCPUs (AMD EPYC).", "r²SCAN single point, 13 runs: from 10 s (8 atoms, 294 k-points, light settings) to 35 s (16 atoms, 196 k-points, spin-polarised, light settings) on 4 vCPUs (Intel Xeon), summing to 3.9 min.", "r²SCAN single point (16 atoms, 192 k-points, spin-polarised, light settings): 30 s on 16 vCPUs (Intel Xeon).", "r²SCAN relaxation, 4 runs (8 atoms): from 17 s (384 k-points, 2 steps) to 60 s (384 k-points, 12 steps) on 4 vCPUs (Intel Xeon), summing to 2.0 min.", "r²SCAN single point with band energies (8 atoms, 432 k-points, bands at 175 k-points): 29 s on 4 vCPUs (Intel Xeon).", "Together these used 35 vCPU-minutes."]}}